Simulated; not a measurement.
{"formula": "Ag2SiTe3", "space_group": "P2_1/c", "property": "relaxed structure and formation energy", "method": {"name": "r²SCAN+rVV10", "program": "dft"}, "notes": ["A learned potential took the relaxation's first steps, and DFT finished it. No distortion of lower symmetry was looked for, except any that an order of spins or orbitals brings, so the crystal may be unstable against one.", "The values with spin–orbit coupling rest on a further run, with no atom moved. All the others leave it out.", "The hull is built from a list of measured and predicted phases of these elements, in the same method. Most of those were relaxed by a learned potential and then loosely by DFT, which in a few left the potential's cell as it was.", "In our tests the cohesive energies of 22 transition metals missed by 0.4 eV per atom on average, and a compound carries its elements' errors in proportion.", "A label such as Ag1 counts that element's sites, in the structure's order.", "The formation energy is relative to fcc Ag, diamond Si and trigonal Te.", "r²SCAN+rVV10 puts Cu's and Ag's filled d levels too high, so such a compound's gap is typically 0.6 to 1.1 eV too narrow, and can close."], "structure": {"cell": {"a": 7.189, "b": 7.322, "c": 14.756, "beta": 117.59}, "sites": [["Ag", "4e", 0.0135, 0.1513, 0.3485], ["Ag", "4e", 0.2556, 0.5444, 0.763], ["Si", "4e", 0.3373, 0.6533, 0.5019], ["Te", "4e", 0.0153, 0.7381, 0.8479], ["Te", "4e", 0.3362, 0.1955, 0.0232], ["Te", "4e", 0.3885, 0.6933, 0.1614]], "relaxed_in": "r²SCAN+rVV10", "before_relaxation": {"source": "a guess, made by putting other elements into another crystal's structure, and relaxing or resizing it with learned potentials", "space_group": "P2_1/c", "cell": {"a": 7.276, "b": 7.358, "c": 14.86, "beta": 117.76}, "sites": [["Ag", "4e", 0.0116, 0.1613, 0.3456], ["Ag", "4e", 0.2515, 0.535, 0.7584], ["Si", "4e", 0.3419, 0.6546, 0.5018], ["Te", "4e", 0.0223, 0.7287, 0.8494], ["Te", "4e", 0.3341, 0.1922, 0.0235], ["Te", "4e", 0.3881, 0.6931, 0.1612]]}}, "values": {"formation_energy_eV_per_atom": -0.07, "energy_above_hull_meV_per_atom": 15, "cohesive_energy_eV_per_atom": 3.18, "band_gap_eV": 0.76, "gap_is_direct": false, "least_direct_gap_eV": 0.93, "density_g_per_cm3": 6.05, "volume_Å3_per_atom": 28.68, "magnetic_order": "none", "formation_energy_with_spin_orbit_eV_per_atom": -0.062, "band_gap_with_spin_orbit_eV": 0.66, "least_direct_gap_with_spin_orbit_eV": 0.92, "dimensions_of_bonding": 3, "is_polar": false, "nearest_neighbours_Å": {"Si–Te": 2.48, "Ag–Te": 2.78}, "neighbours": {"Ag1": "4 Te at 2.78 to 2.92 Å and 2 Ag at 2.91 and 2.95 Å [AgTe₄ tetrahedron, angles 97 to 117°]", "Ag2": "5 Te (4 at 2.86 to 2.93 and 1 at 3.69 Å) and 2 Ag at 2.91 and 2.95 Å [1 more Te at 4.22 Å]", "Si": "4 Te at 2.48 to 2.57 Å [SiTe₄ tetrahedron, angles 101 to 113°]", "Te1": "1 Si at 2.51 Å and 4 Ag (1 at 2.85, 2 at 2.92 and 1 at 2.93 Å)", "Te2": "2 Si at 2.56 and 2.57 Å and 2 Ag at 2.78 and 3.69 Å", "Te3": "1 Si at 2.48 Å and 3 Ag (1 at 2.84 and 2 at 2.86 Å)"}, "shortest_distances_of_other_pairs_Å": {"Si–Si": 3.26, "Ag–Si": 3.97}, "lowest_mixture_of_other_formulas": [{"formula": "Ag8SiTe6", "space_group": "Pmn2_1", "share_of_atoms": 0.625, "formation_energy_eV_per_atom": -0.085, "structure_is_from": "Alexandria"}, {"formula": "SiTe2", "space_group": "P2_1/c", "share_of_atoms": 0.375, "formation_energy_eV_per_atom": -0.082, "structure_is_by_analogy": true}], "energy_above_that_mixture_meV_per_atom": 15}, "notes_on_the_results": {"notes": ["Through its 4 Te, Ag1 shares edges with 2 Ag, and corners with 5 Ag (Ag–Te–Ag 106 to 140°) and 5 Si. Through its 5 Te, Ag2 shares edges with 2 Ag and 1 Si, and corners with 7 Ag (Ag–Te–Ag 120 to 140°) and 4 Si. Through its 4 Te, Si shares edges with 1 Ag and 1 Si, and corners with 9 Ag.", "Another structure of this formula, one built by analogy with a form of Cu₂SiTe₃, in space group Cc, lies 6 meV per atom above the crystal.", "The relaxed crystal is itself among the listed phases, one built by analogy with a form of Ag₂SiS₃.", "No moments survive from a start with parallel spins.", "The band gap is indirect, from the zone-boundary point k = (0.5, 0, 0) to a point near k = (0.33, 0.31, −0.33). The least direct gap lies at a point near k = (0.39, 0.35, −0.32). Here k is in the reciprocal axes of the conventional cell."], "on_the_method": {"known_error": "On compounds with a large volume per atom in our tests, it missed measured formation enthalpies by 0.06 eV per atom and volumes by 1.7% on average. Its competing phases and elements may have used any of our builds. Put on one zero, their energies agreed within 0.13 meV per atom in nine of ten, but about one magnetic run in fifty ended in another state."}}, "run_times": {"relaxation_and_ground_state": ["The learned potential PET-MAD, first guess at the structure, which DFT may not use (24 atoms): 13 s on 4 vCPUs (AMD EPYC).", "r²SCAN+rVV10 single point, 3 runs (24 atoms): from 14 s (18 k-points, spin-polarised) to 20 s (64 k-points) on 16 vCPUs (AMD EPYC), summing to 53 s.", "r²SCAN+rVV10 single point (24 atoms, 18 k-points): 24 s on 4 vCPUs (AMD EPYC).", "r²SCAN+rVV10 relaxation (24 atoms, 36 k-points, 7 steps): 21 s on 16 vCPUs (AMD EPYC).", "r²SCAN+rVV10 single point with band energies, 3 runs (24 atoms, 36 k-points): from 19 s (bands at 15 k-points) to 31 s (bands at 74 k-points) on 16 vCPUs (AMD EPYC), summing to 75 s.", "r²SCAN+rVV10+SOC single point with band energies (24 atoms, 18 k-points, bands at 12 k-points): 49 s on 16 vCPUs (AMD EPYC).", "Together these used 55 vCPU-minutes."]}}